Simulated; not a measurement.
{"formula": "CeI2F", "space_group": "P6_3/mmc", "property": "refractive index and optical absorption", "method": {"name": "r²SCAN+rVV10 by independent particles, moved to HSE06's gap, without excitons, local fields, phonons or spin–orbit coupling", "program": "dft", "known_error": "We have no test on magnets, and in our tests on 54 other crystals with direct gaps over 1.2 eV, it missed the refractive index measured below the gap by 3% on average."}, "notes": ["Spin–orbit coupling, which is left out, splits a partly filled f shell, and may change the gap and this spectrum markedly.", "The onsets share the error of HSE06's gap. We have no test on such magnets, and in our tests on 44 magnetic insulators of 3d metals HSE06 missed the measured gap by 0.7 eV on average.", "The remaining notes are on the crystal's structure and ground state.", "r²SCAN leaves the 4f electron of trivalent Ce at the Fermi level, which can make an insulator a metal. A partly filled 4f shell has several states in r²SCAN, and a calculation can end in one that is up to 0.1 eV per atom above the lowest.", "r²SCAN+rVV10 can choose the wrong magnetic order, or give one to a crystal that really has none."], "caution": "Some of these results are doubtful; see the notes after them.", "structure": {"cell": {"a": 4.241, "c": 15.665}, "sites": [["Ce", "2b", 0, 0, 0.25], ["I", "4f", "1/3", "2/3", 0.6088], ["F", "2c", "1/3", "2/3", 0.25]], "relaxed_in": "r²SCAN+rVV10", "starting_structure": "a calculated one, made by putting other elements into a structure from the Materials Project or the Crystallography Open Database and relaxing it with the learned potential PET-OMat"}, "values": {"refractive_index_at_long_wavelengths": 1.96, "electronic_permittivity": 3.82, "refractive_index_at_589_nm": 2.0, "refractive_index_at_589_nm_by_polarisation": {"across c": 1.98, "along c": 2.03}, "birefringence_at_long_wavelengths": 0.047, "birefringence_at_589_nm": 0.049, "abbe_number": 33, "onset_of_direct_absorption_at_1_per_μm_eV": 3.57, "onset_above_band_gap_eV": 0.0, "onset_of_direct_absorption_at_10_per_μm_eV": 5.42, "direct_absorption_at_589_nm_per_μm": 0, "efficiency_of_an_ideal_solar_cell_0.5_μm_thick_by_direct_absorption_percent": 0.5}, "ground_state": {"method": "r²SCAN+rVV10", "program": "dft", "energy_above_hull_meV_per_atom": 0, "magnetic_order": "antiferromagnetic", "kind_of_order_is_decided_in_this_method": false}, "notes_on_the_results": {"notes": ["Every transition is moved up by 2.64 eV, which makes the least direct gap 3.57 eV, as in HSE06. That is also its band gap.", "The transition across r²SCAN+rVV10's least direct gap is forbidden or nearly so: its Kane energy 2|p|²/m is under 0.01 eV. No transition at that point up to 3.0 eV higher has a mean Kane energy of 1 eV.", "Some polarisation reaches 1 per μm at 3.57 eV, but from 3.79 to 4.28 eV none does, and only at 4.58 eV do they all. By axis, it is first reached at 3.57 eV across c and 4.58 eV along c. In between, the strongest absorption falls back to 0.00 per μm, at 3.95 eV.", "Up to 11 eV, the mean ε₂, smoothed by 0.1 eV, has peaks of 2.1 at 6.4 eV and 8.0 at 8.6 eV.", "The shift exceeds the gap that it corrects, so the strength of the absorption near the edge is uncertain. Where that absorption is strong, the index is uncertain too, even at long wavelengths. In a magnet one shift for all transitions is crude, and those within an ion's own shell, which colour many such crystals, are missing. Its magnetic order, with its orbitals, has less symmetry than the given structure, and so adds to any difference between polarisations. Domains, or warmth, would average that part out. Local fields would lower the index and the absorption most for light polarised perpendicular to its layers. In our tests on four layered semiconductors, that index less the one within the layers was 0.2 to 0.6 too high, so a large birefringence may be half the real one, and a small one many times too small or of the wrong sign. If p, d or f levels of I form a band edge, spin–orbit coupling mixes them, which can brighten a weak or forbidden transition, though not one that parity forbids, and can shrink the spread between polarisations. r²SCAN+rVV10 misplaces the f levels of Ce, so the transitions from or to them are unreliable.", "The order of its spins splits polarisations that the given structure makes alike, so the spread of the onsets is unsure, and the birefringence may owe something to that order.", "A weaker band lies below the main absorption, and the onset at 1 per μm may be either's.", "The remaining notes are on the crystal's structure and ground state.", "The magnetic order is undecided, since the states that were compared may fill their orbitals differently.", "In its magnetic order, a distortion shifts atoms by up to 0.04 Å, which is averaged out in the structure that is given.", "Beside the open 4f shell of trivalent Ce, the gap in r²SCAN+rVV10 usually opens at the 4f levels, and one of this size was typically a third of HSE06's in our tests."]}, "run_times": {"this_property": ["HSE06 single point with band energies (16 atoms, 18 k-points, bands at 7 k-points, spin-polarised): 12 min on 16 vCPUs (Intel Xeon).", "r²SCAN+rVV10 single point with independent-particle optics, 2 runs (16 atoms, 80 k-points, spin-polarised): 27 s (1 k-point for the optics, 74 empty bands) and 30 min (134 empty bands, k·p interpolation between the k-points) on 16 vCPUs.", "Together these used 11 vCPU-hours."]}}